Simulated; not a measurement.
{"formula": "CaYMgZn", "space_group": "F-43m", "property": "optical response and colour of a metal", "method": {"name": "r²SCAN", "program": "dft", "known_error": "In our tests on 21 metals, its reflectance near 633 nm missed the measured one by 4 percentage points in the median, but by 19 to 28 in copper, TiN and AuAl₂, and in an earlier test by 38 in VN."}, "notes": ["The spectrum is that of independent particles, without local fields or spin–orbit coupling. The free electrons' damping isn't calculated, but taken as 0.1 eV. The transitions between bands are smeared by 0.1 eV, and their lifetimes, which would smooth peaks and dips, are left out.", "A reflectance is a flat surface's at normal incidence, and the colour is that of its mirror reflection in daylight. They and ε are means over polarisations. The film is free-standing and has that mean ε, and the sunlight is AM1.5G. The sphere is far smaller than the wavelength, and a value for a range is a mean over photon energy. The dip is the lowest clear local minimum from 390 to 750 nm, and its place is only rough.", "The lowest plasmon is taken as the first energy at which ε₁ rises through zero with an ε₂ under 2, or under 5 if that zero is sharp. The strongest peak of energy loss can lie far higher. Over 8 eV ε₁ often grazes zero, so the plasmon can be many eV wide, and another zero could have counted. Its energy hasn't been tested against measurement."], "values": {"unscreened_plasma_energy_of_free_electrons_eV": 4.38, "lowest_plasmon_eV": 11.19, "interband_onset_eV": null, "reflectance_percent": {"450 nm": 49, "550 nm": 48, "633 nm": 47, "650 nm": 48}, "permittivity_at_633_nm": {"ε1": -1.2, "ε2": 11}, "dip_in_reflectance": {"wavelength_nm": 620, "reflectance_percent": 46}, "interband_ε2": {"0.5 eV": 49, "0.75 eV": 28, "1 eV": 22, "1.25 eV": 17, "1.5 eV": 11, "2 eV": 11, "3 eV": 11, "5 eV": 3.2}, "plasmonic_quality_−ε1/ε2_at_633_nm": 0.1, "colour_CIELAB": {"L*": 75, "a*": 0, "b*": -2, "C*": 2}, "sunlight_absorbed_by_an_opaque_piece_percent": 42, "daylight_through_a_10_nm_film_percent": 34, "absorption_of_a_small_sphere_in_water_um2_per_um3": {"400 to 700 nm": 22, "700 to 1350 nm": 8.7}, "mean_interband_ε2_from_800_to_2500_nm": 23}, "structure": {"cell": {"a": 7.457}, "sites": [["Ca", "4a", 0, 0, 0], ["Y", "4b", 0.5, 0.5, 0.5], ["Mg", "4c", 0.25, 0.25, 0.25], ["Zn", "4d", 0.75, 0.75, 0.75]], "relaxed_in": "r²SCAN", "starting_structure": "a calculated one from the Alexandria database"}, "ground_state": {"method": "r²SCAN", "program": "dft", "energy_above_hull_meV_per_atom": 96, "magnetic_order": "none"}, "notes_on_the_results": {"notes": ["With the transitions between bands, the lowest plasmon lies at 11.19 eV, where the mean ε₁ rises through zero and ε₂, with the free electrons' part, is 0.23.", "The mean ε₂ of the transitions between bands is already over 1 at 0.3 eV, the lowest energy that is looked at, so no onset is given. A clear window, in which it stays under 1 just above the plasmon, is looked for only where the plasmon lies under 5 eV.", "Between 0.5 and 5 eV, a small sphere of it in water absorbs with its most prominent peak at 4.96 eV, where its cross-section for each volume is 147 μm² per μm³ and ε is −2.5 + 3.3i. The sphere's plasmon needs ε₁ near −3.5 and a small ε₂."]}, "run_times": {"this_property": ["r²SCAN single point with independent-particle optics (4 atoms, 8×8×8 k-mesh, 62 bands, k·p interpolation between the k-points): 32 s on 4 vCPUs (Intel Xeon)."]}}